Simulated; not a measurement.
{"material": "AlN with Hf on 4.17% of the cation sites and C on 4.17% of the anion sites, stress-free", "series": ["AlN with 2 X on cation sites and 2 C on anion sites, in a cell of 48 formula units, stress-free: the element X changes", "AlN with n Hf on cation sites and n C on anion sites, in a cell of 48 formula units, stress-free: the number n changes", "Wurtzites with 2 Hf on cation sites and 2 C on anion sites, in a cell of 48 formula units, stress-free: the host changes"], "method": "Plane-wave PAW DFT in our DFT code, with static nuclei, in a neutral periodic cell of 48 formula units, Al46Hf2C2N46. Structures were searched with the learned potential PET-MAD, which also proposed the steps, and relaxed on r²SCAN+rVV10's forces at the k-point (¼, ¼, ¼). Values in r²SCAN, PBEsol and LDA are each relaxed again in that functional, on its own lattice, and HSE06's are single points on the r²SCAN+rVV10 structures. Energies, gaps and charges are taken on four k-points that include Γ, after a search for lower electronic states, which also tries spin in the main method, and in the others if the gap is narrow. A gap is between the last filled and the first empty level there, a defect's included. The smooth cutoff is centred at 570 eV, or 510 eV in HSE06. The cell's size and c/a are free, and it keeps its hexagonal shape. The cations are in one fixed quasi-random arrangement. Coordinations are Hoppe's effective ones, with their weighted bond lengths. The dopants' and vacancies' sites aren't searched again in the reversed state, so it can differ in energy. Uniform reversal is a climbing elastic band on which the columns of atoms along c are held in step. The atoms are otherwise free. A barrier is its top over the starting state. That top wasn't tested for a second unstable direction, so a lower way may lie beside it. The polarisation is half the charge that a reversal moves along c, by Berry phases. Those phases, and the images' and the reversed state's energies, are at (¼, ¼, ¼). The steepest slope is the field along c at which the band's own path would run downhill throughout. Nothing is relaxed in a field, so it only estimates the intrinsic coercive field. Real films switch by nuclei and moving walls, at lower fields. The free path holds no atoms, and its barrier depends on the cell's size. It was searched with PET-MAD, on which its way between the saddles rests. The other methods have only the saddle that is highest in the main one.", "known_errors": ["The checks against measurements give mean differences, for r²SCAN+rVV10 unless another method is named. Our marks were set beforehand. A value's is in brackets, and changes between compositions or stresses have to be within 50% of their size, with 80% going the right way.", "The polarisation, against the remanent one of AlScN, AlBN, AlYN, AlGdN, GaScN and ZnMgO films: 7% off on 15 values (mark 10%); the changes are 37% off; 6 of 6 go the right way. This met our marks.", "The steepest slope of a uniform reversal's energy against its polarisation, in stress-free cells, against alloy films' coercive fields: 4.0 times as large on 9 values (mark 50%). This missed our marks. In clamped AlScN it's 6 times. Films switch by nuclei and moving walls.", "That slope's relative changes, against those of coercive fields: the changes are 39% off; 12 of 14 go the right way. This met our marks.", "Barriers have no measured values. Other dopants weren't checked, nor the effects of vacancies.", "VASP's r²SCAN+rVV10 differs by 1% on 6 barriers (of 228 meV per formula unit on average).", "In undoped crystals, on 24 barriers (of 409 meV per formula unit on average), the differences from the RPA are 3% for r²SCAN+rVV10, 4% for r²SCAN, 8% for PBEsol, 4% for LDA and 2% for HSE06.", "The free path is searched twice, the second time harder, and the lower sound one is kept. ", "Our DFT code warns that the Berry phases' mesh is coarse, but 2×2×4 k-points changed 7 polarisations by 0.2% at most.", "Another quasi-random arrangement of the dopants changed 12 uniform barriers by 4% on average, and 19 meV per formula unit at most."], "starting_state": {"r²SCAN+rVV10": {"a_A": 3.139, "c_A": 4.96, "c_over_a": 1.58, "mean_u": 0.3863, "least_and_most_buckling_of_a_column_A": [0.4, 0.59], "volume_per_cation_site_A3": 21.17, "by_element": {"Al": {"coordination": 4.0, "bond_A": 1.897, "bader_charge_e": 2.5}, "Hf": {"coordination": 4.1, "bond_A": 2.07, "bader_charge_e": 2.36}, "N": {"coordination": 4.0, "bond_A": 1.899, "bader_charge_e": -2.47}, "C": {"coordination": 4.0, "bond_A": 1.946, "bader_charge_e": -3.03}}}, "gap_eV": {"r²SCAN+rVV10": 4.03, "HSE06": 4.78}}, "uniform_reversal": {"by the layered hexagonal structure": {"motion": "Each buckled layer flattens, and buckles the other way.", "barrier_meV_per_formula_unit": {"r²SCAN+rVV10": 205.2, "r²SCAN": 213.7, "PBEsol": 172.6, "LDA": 172.0, "HSE06": 203.1}, "polarisation_uC_per_cm2": {"r²SCAN+rVV10": 129.7, "r²SCAN": 129.6, "PBEsol": 128.4, "LDA": 130.4}, "steepest_slope_as_a_field_there_and_back_MV_per_cm": {"r²SCAN+rVV10": [28.4, 26.9], "r²SCAN": [29.0, 28.0], "PBEsol": [24.5, 23.1], "LDA": [24.9, 23.5]}, "reversed_state's_energy_meV_per_formula_unit": {"r²SCAN+rVV10": 7.3, "r²SCAN": 7.0, "PBEsol": 6.9, "LDA": 6.8}, "r²SCAN+rVV10": {"anions'_mean_travel_against_the_cations_A": 1.139, "effective_charge_of_an_anion_over_that_travel_e": -3.01, "images": {"charge_switched_uC_per_cm2": [0.0, 8.8, 20.9, 38.7, 64.0, 97.2, 130.2, 157.5, 192.3, 219.1, 238.3, 251.1, 259.5], "energy_meV_per_formula_unit": [0.0, 16.4, 60.0, 122.9, 182.0, 205.3, 198.4, 199.3, 181.2, 128.9, 67.6, 23.1, 7.3], "largest_force_left_eV_per_A": 0.07}}, "top": {"r²SCAN+rVV10": {"a_A": 3.289, "c_A": 4.282, "c_over_a": 1.302, "mean_u": 0.4742, "least_and_most_buckling_of_a_column_A": [0.05, 0.12], "volume_per_cation_site_A3": 20.06, "by_element": {"Al": {"coordination": 4.3, "bond_A": 1.935, "bader_charge_e": 2.52}, "Hf": {"coordination": 4.9, "bond_A": 2.089, "bader_charge_e": 2.32}, "N": {"coordination": 4.3, "bond_A": 1.938, "bader_charge_e": -2.49}, "C": {"coordination": 4.8, "bond_A": 1.978, "bader_charge_e": -2.96}}}, "gap_eV": {"r²SCAN+rVV10": 3.64, "HSE06": 4.34}}}}, "lowest_free_path_found": {"search": "PET-MAD relaxed 10 paths, towards 1 reversed state. The one that was kept, by its r²SCAN+rVV10 top, began as the route by the layered hexagonal structure, taken by single columns. It has 21 high summits in PET-MAD, of which r²SCAN+rVV10 refined 1.", "barrier_meV_per_formula_unit": {"r²SCAN+rVV10": 82.5, "r²SCAN": 79.7, "PBEsol": 80.0, "LDA": 82.8, "HSE06": 79.8}, "r²SCAN+rVV10": {"barrier_eV_per_cell": 3.96, "barrier_over_the_lowest_uniform_one": 0.4, "columns_at_the_top": {"under a fifth of the way": 10, "on their way": 1, "over four fifths of the way": 13}}, "top": {"r²SCAN+rVV10": {"a_A": 3.152, "c_A": 4.996, "c_over_a": 1.585, "mean_u": 0.5201, "least_and_most_buckling_of_a_column_A": [-0.61, 0.61], "volume_per_cation_site_A3": 21.49, "by_element": {"Al": {"coordination": 3.9, "bond_A": 1.892, "bader_charge_e": 2.5}, "Hf": {"coordination": 4.3, "bond_A": 2.092, "bader_charge_e": 2.36}, "N": {"coordination": 3.9, "bond_A": 1.894, "bader_charge_e": -2.47}, "C": {"coordination": 4.2, "bond_A": 1.974, "bader_charge_e": -3.0}}}, "gap_eV": {"r²SCAN+rVV10": 3.89, "HSE06": 4.62}}}, "changes": {"from": "AlN, stress-free", "the barrier to uniform reversal by the layered hexagonal structure, in meV per formula unit": {"r²SCAN+rVV10": -21.0, "r²SCAN": -21.1, "PBEsol": -21.9, "LDA": -22.1, "HSE06": -20.5, "methods_agree_on_the_sign": "yes"}, "the barrier on the lowest free path found, in meV per formula unit": {"r²SCAN+rVV10": -12.5, "r²SCAN": -11.7, "PBEsol": -12.5, "LDA": -13.2, "HSE06": -12.2, "methods_agree_on_the_sign": "yes"}, "the polarisation that reverses by the layered hexagonal structure, in μC/cm²": {"r²SCAN+rVV10": -5.3, "r²SCAN": -5.1, "PBEsol": -5.4, "LDA": -5.6, "methods_agree_on_the_sign": "yes"}}, "r²SCAN+rVV10_structure_at_the_top_by_the_layered_hexagonal_structure": {"cell_A": [[9.868, 0.0, 0.0], [0.0, 11.395, 0.0], [0.0, 0.0, 8.563]], "fractional_positions": {"Al": "0.0000 0.0015 0.9770; 0.1653 0.2532 0.9775; 0.0028 0.1666 0.2280; 0.1657 0.4197 0.2262; 0.9971 0.0009 0.4802; 0.1640 0.2563 0.4796; 0.0008 0.1674 0.7287; 0.1662 0.4189 0.7307; 0.9978 0.5002 0.9768; 0.1659 0.7484 0.9768; 0.0028 0.6655 0.2290; 0.1616 0.9139 0.2219; 0.9985 0.4993 0.4800; 0.1637 0.7459 0.4805; 0.0002 0.6655 0.7284; 0.1636 0.9149 0.7339; 0.3315 0.0017 0.9818; 0.5004 0.2501 0.9775; 0.3315 0.1729 0.2228; 0.4980 0.4138 0.2287; 0.5023 0.2533 0.4797; 0.3323 0.1709 0.7332; 0.4991 0.4161 0.7285; 0.3343 0.5008 0.9781; 0.4966 0.7505 0.9711; 0.3296 0.6675 0.2289; 0.5015 0.9182 0.2215; 0.3331 0.5003 0.4786; 0.5006 0.7474 0.4855; 0.3320 0.6660 0.7283; 0.5014 0.9168 0.7341; 0.6680 0.9993 0.9765; 0.8341 0.2473 0.9797; 0.6656 0.1654 0.2266; 0.8360 0.4107 0.2289; 0.6702 0.0002 0.4804; 0.8337 0.2474 0.4772; 0.6669 0.1666 0.7300; 0.8346 0.4130 0.7283; 0.6677 0.4937 0.9716; 0.8385 0.7529 0.9719; 0.8362 0.9207 0.2286; 0.6684 0.4959 0.4846; 0.8365 0.7518 0.4841; 0.6684 0.6654 0.7328; 0.8344 0.9184 0.7286", "Hf": "0.3320 0.0012 0.4661; 0.6685 0.6650 0.2155", "N": "0.9998 0.0019 0.2139; 0.1651 0.2547 0.2138; 0.0023 0.1668 0.4651; 0.1653 0.4206 0.4640; 0.0003 0.0018 0.7156; 0.1649 0.2533 0.7158; 0.0013 0.1673 0.9647; 0.1664 0.4195 0.9658; 0.9974 0.5001 0.2135; 0.1651 0.7480 0.2145; 0.9990 0.6638 0.4664; 0.1534 0.9093 0.4673; 0.9988 0.4993 0.7164; 0.1662 0.7486 0.7152; 0.0012 0.6661 0.9633; 0.1633 0.9146 0.9624; 0.5000 0.2501 0.2142; 0.3322 0.1815 0.4683; 0.4997 0.4181 0.4659; 0.3318 0.0013 0.7216; 0.5015 0.2499 0.7155; 0.3319 0.1712 0.9614; 0.4987 0.4152 0.9637; 0.3342 0.5010 0.2150; 0.4894 0.7543 0.2164; 0.3325 0.6666 0.4660; 0.5120 0.9112 0.4674; 0.3332 0.4999 0.7149; 0.4976 0.7501 0.7138; 0.3313 0.6667 0.9638; 0.5006 0.9172 0.9617; 0.6688 0.9989 0.2129; 0.8346 0.2459 0.2163; 0.6656 0.1659 0.4637; 0.8350 0.4136 0.4657; 0.6674 0.0008 0.7166; 0.8335 0.2473 0.7135; 0.6667 0.1663 0.9662; 0.8348 0.4119 0.9641; 0.6679 0.4851 0.2168; 0.8468 0.7574 0.2178; 0.6690 0.6643 0.4723; 0.8337 0.9183 0.4664; 0.6679 0.4952 0.7132; 0.8368 0.7523 0.7121; 0.8354 0.9187 0.9631", "C": "0.3307 0.0026 0.2136; 0.6685 0.6652 0.9633"}}, "run_times": ["one route's r²SCAN+rVV10 relaxations and elastic bands in our DFT code, with starts and steps from PET-MAD (96 atoms): 1,061 s on 8 vCPUs (Intel Xeon).", "a search for paths with PET-MAD, and its r²SCAN+rVV10 saddles in our DFT code, 2 runs (96 atoms): 2,393 to 5,215 s each on 16 vCPUs (AMD EPYC, Intel Xeon).", "r²SCAN+rVV10 single points in our DFT code, with a search for lower electronic states and Bader charges (96 atoms): 1,021 s on 8 vCPUs (Intel Xeon).", "the phases, bands and saddle relaxed again in r²SCAN, in our DFT code, with steps from PET-MAD (96 atoms): 302 s on 8 vCPUs (AMD EPYC).", "r²SCAN single points in our DFT code, with a search for lower electronic states (96 atoms): 253 s on 8 vCPUs (Intel Xeon).", "the phases, bands and saddle relaxed again in PBEsol, in our DFT code, with steps from PET-MAD (96 atoms): 480 s on 8 vCPUs (Intel Xeon).", "PBEsol single points in our DFT code, with a search for lower electronic states (96 atoms): 102 s on 8 vCPUs (Intel Xeon).", "the phases, bands and saddle relaxed again in LDA, in our DFT code, with steps from PET-MAD (96 atoms): 279 s on 8 vCPUs (Intel Xeon).", "LDA single points in our DFT code, with a search for lower electronic states (96 atoms): 65 s on 8 vCPUs (Intel Xeon).", "HSE06 single points in our DFT code, with a search for lower electronic states (96 atoms): 35 s on one H100.", "r²SCAN+rVV10 single points in our DFT code, with a search for lower electronic states and Berry phases (96 atoms): 599 s on 8 vCPUs (Intel Xeon).", "r²SCAN single points in our DFT code, with a search for lower electronic states and Berry phases (96 atoms): 696 s on 8 vCPUs (Intel Xeon).", "PBEsol single points in our DFT code, with a search for lower electronic states and Berry phases (96 atoms): 108 s on 8 vCPUs (AMD EPYC).", "LDA single points in our DFT code, with a search for lower electronic states and Berry phases (96 atoms): 141 s on 8 vCPUs (Intel Xeon)."]}